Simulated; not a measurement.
{"formula": "VRuPt2", "space_group": "Pmmn", "property": "magnetic ground state among collinear orders", "method": {"name": "r²SCAN", "program": "dft", "known_error": "On metals of V to Ni other than oxides and halides in our tests, it told rightly whether a magnet has a net moment or is an antiferromagnet in 82 of 96, made strong magnets' net moments 14% too large on average, and gave moments to 13 of 22 that have no magnetic order. Its competing phases and elements may have used any of our builds. Put on one zero, their energies agreed within 0.13 meV per atom in nine of ten, but about one magnetic run in fifty ended in another state."}, "notes": ["The moments are spins alone, and a site's is that within a sphere whose radius is about 0.4 of its atom's shortest bond.", "The values with spin–orbit coupling rest on a further run, with no atom moved and the spins started along c. All the others leave it out.", "Moments that are too large can reverse the polarisation's sign, as they do in iron.", "In our tests r²SCAN made most magnetic metals' net moments too large, a few by over half. A weak moment can be several times too large, and even a large one may not be real.", "The magnetic orders were compared without spin–orbit coupling, which is strong on Ru, and can change which is lowest."], "caution": "Some of these results are doubtful; see the notes after them.", "values": {"magnetic_order": "ferrimagnetic", "kind_of_order_is_decided_in_this_method": true, "net_moment_μB_per_formula_unit": 0.64, "magnetisation_T": 0.13, "site_moments_μB": {"V": -0.76, "Ru": 1.04, "Pt": 0.22}, "spin_polarisation_at_fermi_level_percent": -13, "with_spin_orbit": {"sizes_of_spin_moments_μB": {"V": 0.71, "Ru": 0.97, "Pt": 0.2}, "net_spin_moment_μB_per_formula_unit": 0.61}, "without_it_on_the_same_k_points": {"sizes_of_spin_moments_μB": {"V": 0.74, "Ru": 1.04, "Pt": 0.22}, "net_spin_moment_μB_per_formula_unit": 0.67}, "list_of_orders": [{"order": "the ground state's order (spins opposed in all of the Ru–V pairs at 2.65 Å and all at 3.96 Å)", "energy_meV_per_magnetic_atom": -19.5}, {"order": "spins opposed in all of the Ru–V pairs at 2.65 Å and none at 3.96 Å (0.8 μB on Ru)", "energy_meV_per_magnetic_atom": -13.8}, {"order": "no moments", "energy_meV_per_magnetic_atom": 0}]}, "structure": {"origin_choice": 2, "cell": {"a": 4.36, "b": 5.407, "c": 4.84}, "sites": [["V", "2a", 0.25, 0.25, 0.1571], ["Ru", "2b", 0.25, 0.75, 0.1583], ["Pt", "4e", 0.25, 0.0007, 0.668]], "relaxed_in": "r²SCAN", "starting_structure": "a calculated one from the Alexandria database"}, "ground_state": {"method": "r²SCAN", "program": "dft", "energy_above_hull_meV_per_atom": 43}, "notes_on_the_results": {"notes": ["By their coarse meshes of k-points, the list's energies can be several meV off.", "The polarisation is averaged over about 0.1 eV, and is negative since it favours the minority spin.", "Spins are opposed in all of the Ru–V pairs at 2.66 Å and in all at 2.70 Å.", "This is the lowest state found from 58 collinear starts. The list's distances and energies, per V or Ru atom, are from rougher runs with fewer k-points, on the structure relaxed from parallel spins. With the two compared states relaxed and with the full k-points, this state lies 22 meV per V or Ru atom below the state without moments."]}}